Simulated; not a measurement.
{"formula": "La6CoRh2", "space_group": "P2_1/c", "property": "plasma frequency and Fermi velocity", "method": {"name": "r²SCAN", "program": "The DFT code and BoltzTraP2 26.3.1", "known_error": "In our tests on 28 metals, its plasma frequencies missed the measured ones by 13% in the median and were mostly too high, most of all in the magnets Fe and FeSn, at 1.7 and 2.6 times the measured."}, "notes": ["BoltzTraP2 interpolated the bands from 6088 irreducible k-points. The sums over the Fermi surface are at 300 K, without spin–orbit coupling. The plasma frequency is Drude's, unscreened. All electrons are taken to have one mean free path λ, which isn't calculated. Correlations that make electrons heavier are left out.", "These are the figures of the magnetic order that is given, and can change much with that order.", "The remaining notes are on the crystal's structure and ground state.", "r²SCAN puts the magnetic metals Cr, Fe and Co too low in energy beside many of their compounds, so one that has been made can seem unstable, most of all where that element is among its competing phases."], "caution": "The crystal's structure or ground state is in some doubt; see the notes after the results.", "values": {"plasma_frequency_eV": 1.96, "rms_fermi_velocity_1e5_m_per_s": 2.01, "resistivity_times_mean_free_path_1e-16_ohm_m2": 28.0, "lowest_plasma_frequency_eV": 1.89, "highest_plasma_frequency_eV": 1.99, "resistivity_times_mean_free_path_along_best_axis_1e-16_ohm_m2": 26.9, "resistivity_times_mean_free_path_along_worst_axis_1e-16_ohm_m2": 29.6, "spin_polarisation_of_current_percent": 5}, "structure": {"cell": {"a": 6.863, "b": 7.419, "c": 12.293, "beta": 121.16}, "sites": [["La", "4e", 0.0788, 0.065, 0.2454], ["La", "4e", 0.2617, 0.6875, 0.0832], ["La", "4e", 0.376, 0.1739, 0.0639], ["Co", "2a", 0, 0, 0], ["Rh", "4e", 0.3213, 0.1102, 0.7814]], "relaxed_in": "r²SCAN", "starting_structure": "a calculated one from the Alexandria database"}, "ground_state": {"method": "r²SCAN", "program": "dft", "energy_above_hull_meV_per_atom": 54, "magnetic_order": "ferromagnetic", "kind_of_order_is_decided_in_this_method": false}, "notes_on_the_results": {"notes": ["The plasma frequency is 1.99 eV at 7° from c, 1.98 along b and 1.89 at 7° from the normal to the bc plane, with a root mean square of 1.96.", "The resistivity times λ is 26.9 × 10⁻¹⁶ Ω m² at 7° from c, 27.8 along b and 29.6 at 7° from the normal to the bc plane, with a harmonic mean of 28.0.", "The mean plasma frequency is 1.42 eV for the majority spin and 1.34 eV for the minority spin, which add in squares. In these sums the two spins have 0.57 and 0.51 states per eV and atom, with root-mean-square velocities of 2.01 and 2.01 × 10⁵ m/s. With one relaxation time, the current's spin polarisation is 5%, in favour of the majority spin.", "The remaining notes are on the crystal's structure and ground state.", "The magnetic order is undecided, since the lowest states are too close to rank with confidence. DFT often gives a metal weak moments that the real one lacks, so this one's may not be real."]}, "run_times": {"this_property": ["r²SCAN single point with band energies, 33 runs (18 atoms, 168 k-points, spin-polarised): from 3.8 min (bands at 45 k-points) to 10 min (bands at 381 k-points) on 16 vCPUs, summing to 3.0 h.", "BoltzTraP2, band interpolation and Boltzmann transport, 5 runs (18 atoms, 24 bands): from 3 s (45 irreducible k-points) to 27 s (2,219 irreducible k-points) on 4 vCPUs (Intel Xeon), summing to 46 s.", "BoltzTraP2, band interpolation and Boltzmann transport (18 atoms, 24 bands, 6,088 irreducible k-points): 1.7 min on 32 vCPUs (AMD EPYC).", "Together these used 48 vCPU-hours."]}}